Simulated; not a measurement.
{"material": "amorphous Zr₅₁La₂₀Ta₁₉Cu₁₀", "nominal_atomic_percent": {"Cu": 10.0, "La": 20.0, "Ta": 19.0, "Zr": 51.0}, "how_its_cells_were_made": "The learned potential PET-MAD-S 1.6 cooled 6 melts of about 100 atoms (starting temperature 1900 to 2400 K) at 15 to 19 K/ps, with its pressure corrected to DFT's, to 45% of their starting temperature, and then to 300 K in a few ps. VASP, in r²SCAN at one k-point, without spin, then relaxed each glass's atoms and volume at 0 K. So fast a quench leaves more disorder than a real glass has, and the composition may really crystallise or unmix.", "caution": "Some of these results are doubtful; see the notes after them.", "cell": "Number 1 of 6. One cell's values scatter about the glass's.", "atoms_in_the_cell": {"Cu": 10, "La": 19, "Ta": 19, "Zr": 50}, "structure": {"method": "A learned potential's quench, relaxed in r²SCAN by VASP.", "cubic_cell_side_angstrom": 13.24, "positions_angstrom": {"Cu": [[10.98, 1.78, 8.89], [10.94, 4.17, 5.25], [9.01, 0.25, 8.77], [0.14, 7.08, 8.94], [5.35, 1.89, 13.01], [8.92, 7.24, 1.34], [2.46, 12.89, 12.17], [4.89, 1.94, 5.11], [0.25, 0.79, 12.63], [4.47, 7.09, 0.88]], "La": [[2.25, 1.97, 1.79], [5.61, 11.76, 6.17], [5.35, 9.7, 9.28], [3.31, 1.47, 7.76], [4.63, 12.87, 1.67], [1.55, 4.68, 8.6], [5.8, 5.1, 7.02], [0.0, 3.57, 3.74], [1.97, 5.37, 2.12], [2.7, 13.22, 4.63], [2.53, 2.57, 11.59], [1.49, 8.86, 1.33], [5.36, 3.04, 10.01], [13.2, 2.15, 6.92], [4.82, 9.78, 12.95], [3.04, 4.51, 5.51], [2.47, 6.65, 11.74], [4.91, 6.54, 9.74], [12.26, 6.3, 1.49]], "Ta": [[7.32, 12.79, 0.41], [10.17, 7.74, 6.0], [10.32, 9.96, 11.26], [9.9, 11.61, 0.43], [12.16, 0.27, 1.67], [7.51, 4.11, 12.26], [1.93, 7.83, 4.78], [11.03, 9.01, 0.64], [7.37, 6.72, 4.75], [2.52, 7.23, 7.27], [9.54, 9.39, 2.92], [6.95, 5.4, 1.83], [11.97, 10.88, 2.43], [0.85, 11.93, 7.09], [2.03, 9.02, 9.12], [8.69, 2.85, 8.87], [2.83, 10.0, 6.47], [11.52, 12.73, 7.68], [8.12, 8.53, 10.31]], "Zr": [[7.68, 1.33, 11.38], [10.0, 1.37, 0.15], [0.67, 0.01, 9.91], [11.25, 4.61, 8.52], [12.68, 10.62, 9.43], [0.93, 10.63, 4.33], [6.75, 6.84, 12.48], [9.4, 10.5, 8.35], [5.01, 8.2, 5.89], [10.71, 7.72, 8.97], [10.87, 13.01, 10.75], [9.86, 1.95, 6.19], [6.34, 13.17, 8.9], [9.65, 12.63, 3.13], [7.99, 11.62, 11.0], [12.88, 8.37, 11.38], [9.93, 6.13, 3.66], [7.42, 2.44, 1.44], [8.95, 5.07, 6.69], [2.02, 10.41, 11.49], [8.31, 5.59, 9.75], [4.63, 6.48, 3.4], [12.25, 0.02, 4.7], [12.27, 8.29, 3.9], [7.16, 0.9, 4.08], [7.69, 3.86, 4.19], [6.88, 1.93, 6.87], [4.82, 4.53, 0.04], [3.15, 11.83, 8.99], [12.79, 2.65, 10.51], [8.04, 9.54, 0.02], [4.95, 3.39, 2.85], [5.07, 12.82, 11.42], [12.63, 11.37, 12.59], [9.64, 4.5, 0.88], [11.08, 10.62, 5.53], [7.67, 7.8, 7.59], [8.86, 12.57, 6.23], [6.59, 8.38, 2.51], [12.49, 5.52, 11.33], [7.13, 11.19, 2.81], [10.19, 3.62, 11.3], [12.52, 3.08, 0.38], [3.93, 9.81, 3.57], [12.71, 6.11, 6.03], [9.81, 6.98, 11.99], [13.19, 8.91, 6.88], [8.0, 9.66, 5.29], [10.38, 2.38, 3.02], [1.51, 12.08, 1.35]]}}, "density": {"method": "The volume that VASP's r²SCAN gave after the learned potential's quench.", "known_error": "Against 31 measured amorphous metals it was 3% high on average, and its root-mean-square error in a change was 9%.", "g_per_cm3": 8.07}, "resistivity": {"method": "Calculated by the Kubo–Greenwood formula, in r²SCAN without spin, by our plane-wave PAW DFT code, at 500 eV on a shifted 3×3×3 mesh. The formula's delta function is broadened to a half-width of 0.1 eV at 1/e of its height. The conductivity is averaged over the axes. The structure is VASP's relaxed one, with no thermal motion, so the temperature enters only by the Fermi function. Spin–orbit coupling, localisation beyond the cell, and a real sample's impurities, voids and surfaces are left out.", "known_error": "It narrowly missed our bar on 93 measured amorphous metals with under 40% of Mn, Fe and Co. It was about 10% low on average, and the root-mean-square error of the logarithm was 26% (32% among films), against 53% for one constant. By a split made afterwards, the 71 that are based on transition metals give 21% against 28%, with 83% of clearly different pairs in the right order, where our bar is 85%. All ten that measure over 300 µΩ cm came out at 0.4 to 0.7 of that. Only one of the 93 held nitrogen, and none was a boride or phosphide of an early transition metal.", "at_300_k_microohm_cm": 140.0, "at_other_broadenings_microohm_cm": {"0.05 eV": 144.0, "0.2 eV": 138.0, "0.4 eV": 135.0}, "notes_on_the_results": {"cautions": ["Among the checked alloys that were calculated at 100 to 200 µΩ cm, one constant did as well as this method (22%), so a small difference from another such alloy may not be real."]}}, "density_of_states": {"method": "Our sums over the same levels, in r²SCAN without spin, by our plane-wave PAW DFT code, each broadened by exp(−x²/s²) with s = 0.15 eV, and counting both spins.", "known_error": "It wasn't checked against measurements. A measured Sommerfeld coefficient is larger than the bare one, by the electrons' coupling to vibrations and spins.", "at_the_fermi_level_per_ev_and_atom": 1.1}, "notes_on_the_results": {"caution": ["Some or all of this alloy's cells have partly unmixed, into domains about as wide as a cell. So the values can depend on the cell's size, and needn't be a uniform glass's."]}, "run_times": ["r²SCAN ground state and Kubo–Greenwood sums in our DFT code (98 atoms): 563 s on 16 vCPUs (AMD EPYC)."]}